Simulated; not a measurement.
{"material": "amorphous Sb₄₂Se₃₅Te₂₃", "nominal_atomic_percent": {"Sb": 42.0, "Se": 35.0, "Te": 23.0}, "how_its_cells_were_made": "A learned potential (a NEP) cooled 6 melts of about 100 atoms (starting temperature 1200 K) at 0.7 to 2.1 K/ps, under 0.3 GPa, and another, PET-MAD, annealed them. VASP, in r²SCAN+rVV10 without spin, then relaxed each glass's atoms and volume at 0 K. The melts were cooled under a load, which was chosen to bring six trial glasses near their measured densities. So fast a quench leaves more disorder than a real glass has, and the composition may really crystallise or unmix.", "cells": 6, "density": {"method": "The volume that VASP's r²SCAN+rVV10 gave after the learned potential's quench.", "known_error": "It was about 4% under the measured density in 32 chalcogenide glasses and films.", "g_per_cm3": 5.52}, "thermal_conductivity": {"method": "Calculated by the harmonic theory of Allen and Feldman, in r²SCAN+rVV10 without spin, by our plane-wave PAW DFT code. That relaxed each cell's atoms again at its volume, to 0.003 eV/Å, and found its force constants by perturbation theory, at 300 eV and Γ. They were interpolated to 4×4×4 wavevectors, with the long-ranged forces of the Born charges. A mode's diffusivity sums its couplings to the others by the heat flux, and we gave that sum's delta function a Gaussian's standard deviation of 0.29 to 0.31 meV, which is four spacings of the lower half of the modes. The modes have Bose–Einstein statistics, and the structure is frozen at every temperature. Anharmonicity, the long free paths of sound waves, any electrons' heat and a film's interfaces are left out.", "known_error": "It usually reads low, and it failed its check on changes. For about 35 chalcogenide glasses and films at room temperature, it gave a median of about 0.75 of the measured value, and 0.6 to 1.15 for eight in ten. Most bulk selenides read about 0.7, as did Ge₂Sb₂Te₅, the best-measured film, while one laboratory's films and two Te-rich glasses mostly read high. It followed the changes among bulk Ge–Ga–Se glasses, but among like tellurides it did worse than assuming none. Other temperatures are unchecked, and many such glasses soften or crystallise below 600 K.", "numerical_tests": "In tests on about ten chalcogenide cells, another k-point moved the value at 300 K by up to 4%, and the recommended 500 eV by about 1% at most. Leaving out the Born charges' forces lowered it by 2 to 6%. VASP's force constants, with our own sum, gave 7% more in one cell. Twice the atoms moved GeSe₂'s by −1 ± 3%.", "cautions": ["Some of these results are doubtful; see the notes after them."], "at_300_k_w_per_m_k": 0.171, "its_standard_error_over_the_cells": 0.004, "by_cell_at_300_k_w_per_m_k": {"1": 0.164, "2": 0.175, "3": 0.188, "4": 0.167, "5": 0.167, "6": 0.165}, "thermal_diffusivity_at_300_k_mm2_per_s": 0.138, "by_temperature_w_per_m_k": {"100 K": 0.156, "150 K": 0.165, "200 K": 0.168, "250 K": 0.17, "300 K": 0.171, "400 K": 0.172, "500 K": 0.172, "600 K": 0.173}, "notes_on_the_results": {"cautions": ["In cell 2, some interpolated modes away from Γ are imaginary, and are left out."]}}, "minimum_thermal_conductivity": {"method": "Cahill and Pohl's formula, for comparison, with the speeds of sound from Voigt's averages of VASP's r²SCAN+rVV10 elastic constants. For those a learned potential proposed how the ions follow a strain.", "known_error": "It reads high. For about 35 chalcogenides, the value at 300 K was a median 1.3 times the measured one, and 1.1 to 2.1 for eight in ten. Such cells' Young's moduli average about 14% under the measured ones, so the speeds are probably a little low.", "longitudinal_and_transverse_speeds_km_per_s": [2.26, 1.2], "at_300_k_w_per_m_k": 0.25, "at_high_temperature_w_per_m_k": 0.25}, "thermodynamics": {"method": "Our harmonic sums over the same r²SCAN+rVV10 modes of our DFT code, at constant volume.", "known_error": "They weren't checked against measurements. They leave out anharmonicity, expansion, the glass transition and the configurational entropy.", "heat_capacity_j_per_g_k": {"100 K": 0.186, "150 K": 0.208, "200 K": 0.217, "250 K": 0.222, "300 K": 0.224, "400 K": 0.227, "500 K": 0.228, "600 K": 0.229}, "vibrational_entropy_at_300_k_j_per_k_and_mole_of_atoms": 47.4, "zero_point_energy_mev_per_atom": 19.5}, "vibrations": {"method": "Our sums over the same harmonic r²SCAN+rVV10 modes and Allen–Feldman diffusivities of our DFT code, with the cells pooled. A participation ratio is 1 where all atoms share a mode's energy equally.", "known_error": "They weren't checked against measurements. In four cells of various glasses, VASP's wavenumbers agreed within about 5 cm⁻¹ (root mean square). So small a cell describes the lowest band poorly, and overstates a localised mode's participation ratio.", "columns": ["per cent of the modes", "their mean diffusivity in mm²/s", "per cent of the conductivity at 300 K", "their mean participation ratio at Γ", "per cent of the infrared intensity at Γ, by the Born charges of every cell"], "by_wavenumber_per_cm": {"0 to 20": [3.0, 0.477, 10.7, 0.42, 0.7], "20 to 40": [11.2, 0.284, 23.7, 0.5, 3.7], "40 to 60": [14.8, 0.199, 21.8, 0.49, 6.5], "60 to 80": [14.3, 0.15, 15.9, 0.45, 9.7], "80 to 100": [11.4, 0.111, 9.3, 0.37, 11.7], "100 to 120": [6.7, 0.075, 3.7, 0.22, 10.2], "120 to 140": [6.0, 0.067, 2.9, 0.17, 13.9], "140 to 160": [8.7, 0.063, 4.0, 0.21, 14.6], "160 to 180": [8.7, 0.065, 4.0, 0.22, 13.0], "180 to 200": [8.0, 0.05, 2.8, 0.18, 9.9], "200 to 220": [6.5, 0.028, 1.3, 0.12, 5.5], "220 to 240": [0.6, 0.005, 0.0, 0.03, 0.5]}}, "dielectric_response": {"method": "Perturbation theory in r²SCAN+rVV10 by our DFT code, on one shifted k-point, with the ions' part from the harmonic modes at Γ. One soft mode can dominate that part in a cell, so these are medians over every cell.", "known_error": "These weren't checked against measurements, and defect levels in a quenched cell's gap can inflate them. In 99 chalcogenide cells the electronic constant was a median 6% above that of a method in VASP, and the static one 9%. In every cell, the program warned that the k-points may be too few for this response.", "electronic_dielectric_constant": 14.8, "static_dielectric_constant": 38.2, "mean_born_charges_e": {"Sb": 3.21, "Se": -2.52, "Te": -1.98}}, "notes_on_the_results": {"remarks": ["1 of the 6 melts showed Bragg peaks at first, and ended amorphous only when cooled again, faster."]}, "run_times": ["r²SCAN+rVV10 relaxation, perturbation theory with a field and Allen–Feldman sums in our DFT code, 6 runs (100 atoms): 2,813 to 3,016 s each on 16 vCPUs (AMD EPYC)."]}